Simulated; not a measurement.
{"formula": "Cs3MnO3", "space_group": "P-1", "property": "relaxed structure and formation energy", "method": {"name": "r²SCAN+U (U = 1.7 eV on Mn)", "program": "dft", "known_error": "On oxides and halides with a U in our tests, it missed measured formation enthalpies by 0.03 eV per atom and volumes by 1% on average. Its competing phases and elements may have used any of our builds. Put on one zero, their energies agreed within 0.13 meV per atom in nine of ten, but about one magnetic run in fifty ended in another state."}, "notes": ["The hull is built from a list of measured and predicted phases of these elements, in the same method. Most of those were relaxed by a learned potential and then loosely by DFT, which in a few left the potential's cell as it was.", "The energies of the metals with a U, and of O₂, F₂ and Cl₂, each have a shift that is fitted to measured formation enthalpies.", "A label such as Cs1 counts that element's sites, in the structure's order.", "The formation energy is relative to bcc Cs, Mn's fitted energy and O₂'s fitted energy.", "In our tests on oxides, the gap in r²SCAN with a U missed measured ones by 0.5 eV on average, and was about as often too wide as too narrow.", "r²SCAN+U can choose the wrong magnetic order, or give one to a crystal that really has none."], "caution": "Some of these results are doubtful; see the notes after them.", "values": {"formation_energy_eV_per_atom": -1.645, "energy_above_hull_meV_per_atom": 0, "band_gap_eV": 2.07, "gap_is_direct": false, "least_direct_gap_eV": 2.14, "density_g_per_cm3": 5.02, "volume_Å3_per_atom": 23.7, "magnetic_order": "antiferromagnetic", "kind_of_order_is_decided_in_this_method": true, "net_moment_μB_per_formula_unit": 0.0, "dimensions_of_bonding": 3, "is_polar": false, "nearest_neighbours_Å": {"Mn–O": 1.86, "Cs–O": 2.84}, "neighbours": {"Cs1": "5 O at 2.96 to 3.24 Å", "Cs2": "5 O (4 at 2.84 to 3.05 and 1 at 3.59 Å) and 1 Mn at 3.60 Å", "Cs3": "6 O at 2.92 to 3.47 Å", "Mn": "4 O at 1.86 to 1.96 Å [MnO₄, with angles of 86 to 141°]", "O1": "2 Mn at 1.94 and 1.96 Å (94° apart) and 4 Cs at 2.92 to 3.30 Å", "O2": "1 Mn at 1.86 Å and 6 Cs (5 at 2.84 to 3.09 and 1 at 3.59 Å)", "O3": "1 Mn at 1.87 Å and 6 Cs at 2.87 to 3.47 Å"}, "shortest_distances_of_other_pairs_Å": {"Mn–Mn": 2.85, "Cs–Cs": 3.52}, "lowest_mixture_of_other_formulas": [{"formula": "Cs3Mn2O4", "space_group": "P2_1/c", "share_of_atoms": 0.514, "formation_energy_eV_per_atom": -1.747}, {"formula": "Cs2O", "space_group": "R-3m", "share_of_atoms": 0.257, "formation_energy_eV_per_atom": -1.165, "structure_is_from": "the Materials Project"}, {"formula": "Cs3MnO4", "space_group": "Pnma", "share_of_atoms": 0.229, "formation_energy_eV_per_atom": -1.795, "structure_is_by_analogy": true}], "energy_above_that_mixture_meV_per_atom": -37}, "structure": {"cell": {"a": 6.985, "b": 7.404, "c": 7.367, "alpha": 78.3, "beta": 63.3, "gamma": 89.5}, "sites": [["Cs", "2i", 0.0098, 0.1581, 0.1455], ["Cs", "2i", 0.432, 0.9542, 0.2912], ["Cs", "2i", 0.4607, 0.5345, 0.7484], ["Mn", "2i", 0.006, 0.6476, 0.3392], ["O", "2i", 0.141, 0.5998, 0.5243], ["O", "2i", 0.2219, 0.2292, 0.6764], ["O", "2i", 0.2382, 0.7759, 0.0948]], "relaxed_in": "r²SCAN+U (U = 1.7 eV on Mn)", "before_relaxation": {"source": "a calculated one from the Open Quantum Materials Database", "space_group": "P-1", "cell": {"a": 6.989, "b": 7.352, "c": 7.353, "alpha": 79.11, "beta": 62.54, "gamma": 88.94}, "sites": [["Cs", "2i", 0.0136, 0.1618, 0.1429], ["Cs", "2i", 0.4266, 0.9623, 0.2954], ["Cs", "2i", 0.4592, 0.5306, 0.7519], ["Mn", "2i", 0.0061, 0.6517, 0.3389], ["O", "2i", 0.1394, 0.6, 0.5284], ["O", "2i", 0.227, 0.2201, 0.669], ["O", "2i", 0.2438, 0.7769, 0.0903]]}}, "notes_on_the_results": {"notes": ["DFT reaches this structure both by itself and after a learned potential has taken the relaxation's first steps. No distortion of lower symmetry was looked for, except any that an order of spins or orbitals brings, so the crystal may be unstable against one.", "Through its 4 O, Mn shares an edge with 1 Mn. That count leaves out Cs.", "Another structure of this formula, one built by analogy with a form of Cs₃FeO₃, in space group P2_1/c, lies 1 meV per atom above the crystal, which counts as a tie, and has nearly the same volume.", "Occupations of the d shells' natural orbitals, out of 1 for each spin, with U = 1.7 eV on Mn: Mn, majority 0.99 × 3, 0.97, 0.48 and minority 0.25, 0.15, 0.14, 0.11, 0.08.", "The electrons with a U may settle in several states, and this is the lowest that a search found in this cell.", "The band gap is indirect, from the zone-boundary point k = (0, 0.5, 0.5) to Γ. The least direct gap lies at Γ. Here k is in the reciprocal axes of the conventional cell."]}, "run_times": {"relaxation_and_ground_state": ["r²SCAN+U single point, 28 runs (spin-polarised): from 8 s (14 atoms, 36 k-points) to 38 s (14 atoms, 120 k-points) on 16 vCPUs (AMD EPYC), summing to 6.2 min.", "r²SCAN+U single point, 2 runs (14 atoms, 18 k-points, spin-polarised, light settings): 16 to 23 s each on 4 vCPUs (AMD EPYC).", "r²SCAN+U search for the lowest filling of the orbitals, 3 runs (14 atoms, 8 k-points, spin-polarised, light settings): 18 to 28 s each on 4 vCPUs (AMD EPYC), summing to 73 s.", "r²SCAN+U relaxation, 3 runs (14 atoms, spin-polarised): from 15 s (3×3×3 k-mesh, 4 steps) to 25 s (36 k-points, 5 steps) on 16 vCPUs (AMD EPYC), summing to 64 s.", "r²SCAN+U single point with band energies, 2 runs (14 atoms, 120 k-points, spin-polarised): 40 s (bands at 29 k-points) and 69 s (bands at 125 k-points) on 16 vCPUs (AMD EPYC).", "Together these used 2.5 vCPU-hours."]}}